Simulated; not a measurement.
{"formula": "Mg3TaRh4", "space_group": "Pmmm", "property": "surface energy and work function", "of": {"face": "(0 1 1)", "termination": "half a plane of MgRh, with MgRh at 1.02 Å and TaRh at 1.96 Å beneath it as cut"}, "method": {"name": "r²SCAN on a slab", "program": "dft", "known_error": "In our r²SCAN tests, work functions were 0.2 eV too low on average and up to 0.7 (37 faces of 16 crystals), and five elements' mean surface energies within 21% of measurement; compounds' are untested."}, "notes": ["The surface stress is rough: in our test on one face of a metal, it went from 0.8 to 1.9 N/m with the mesh and the thickness.", "The cut leaves half of one plane on each side, and a face that ends in a whole plane can have very different values.", "The cut breaks 32.4 Mg–Rh (2.71 to 2.79 Å), 9.7 Mg–Mg (3.04 to 3.17 Å), 9.7 Rh–Rh (3.00 to 3.17 Å), 6.5 Mg–Ta (3.13 Å) and 6.5 Ta–Rh (2.71 Å) bonds per nm², for the two new faces together.", "The slab is bare and stoichiometric. A learned potential (PET-OMat) chose its cut and starting positions, from which r²SCAN relaxed it. A reconstruction may have been missed, and no other thickness was tried.", "The values leave out spin–orbit coupling."], "values": {"surface_energy_J_per_m2": 1.97, "work_function_eV": 3.71, "tensile_surface_stress_averaged_over_directions_N_per_m": 1.2, "outer_atoms_move_out_from_slab_middle_A": {"Mg": -0.17, "Rh": -0.23}}, "structure": {"cell": {"a": 3.172, "b": 4.398, "c": 8.669}, "sites": [["Mg", "1a", 0, 0, 0], ["Mg", "2r", 0, 0.5, 0.2425], ["Ta", "1c", 0, 0, 0.5], ["Rh", "1f", 0.5, 0.5, 0], ["Rh", "1h", 0.5, 0.5, 0.5], ["Rh", "2s", 0.5, 0, 0.2646]], "relaxed_in": "r²SCAN", "starting_structure": "a calculated one from the Alexandria database", "slab": {"atoms": 48, "thickness_A": 11.8, "surface_cell": {"a": 6.34, "b": 9.72, "gamma": 90.0}}}, "ground_state": {"method": "r²SCAN", "program": "dft", "energy_above_hull_meV_per_atom": 30, "magnetic_order": "none"}, "notes_on_the_results": {"notes": ["Another cut of this face gives 1.94 J/m², as the mean of its two sides.", "Another cut of this face gives 1.95 J/m², as the mean of its two sides.", "The remaining notes are on the crystal's structure and ground state.", "The crystal lies 30 meV per atom above another structure of this formula, one built by analogy with a form of ThMg₃Rh₄, in space group R-3m."]}, "run_times": {"this_property": ["The learned potential PET-OMat, first guess at the structure, which DFT may not use (8 atoms): 7 s on 4 vCPUs (Intel Xeon).", "The learned potential PET-OMat, screening and relaxations of candidate slabs, 3 runs (at most 112 atoms): from 21 s (1 face) to 87 s (12 faces) on 16 vCPUs (Intel Xeon), summing to 2.3 min.", "r²SCAN relaxation in a fixed cell, 5 runs (cell with vacuum, 4 steps): from 15 s (16 atoms, 108 k-points) to 3.3 min (48 atoms, 24 k-points) on 16 vCPUs, summing to 7.1 min.", "r²SCAN single point, 10 runs: from 7 s (8 atoms, 1,890 k-points) to 70 s (24 atoms, 126 k-points, cell with vacuum) on 16 vCPUs, summing to 6.5 min.", "Together these used 4.3 vCPU-hours.", "These runs were for 5 cuts of its faces together."]}}